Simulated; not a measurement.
{"formula": "VAl3", "space_group": "I4/mmm", "property": "relaxed structure and ground state", "method": {"name": "r²SCAN+rVV10", "program": "dft", "in_general": "The crystal is relaxed with density functional theory in a plane-wave PAW code, using r²SCAN+rVV10, with spin. That is r²SCAN, a meta-GGA functional, with the nonlocal rVV10 term for dispersion forces. DFT starts from a learned potential's guess (PET-MAD or PET-OMat) where that lies near the starting structure, and from the starting structure too where the guess goes far. A few collinear magnetic orders are tried wherever a moment survives, and the relaxation keeps the starting symmetry unless such an order lowers it. All this is at 0 K, for perfectly ordered crystals, without zero-point energy, spin–orbit coupling or a Hubbard U."}, "values": {"volume_Å3_per_atom": 14.38, "density_g_per_cm3": 3.81, "formation_energy_eV_per_atom": -0.332, "cohesive_energy_eV_per_atom": 4.37, "band_gap_eV": 0.0, "magnetic_order": "none"}, "structure": {"cell": {"a": 3.739, "c": 8.229}, "sites": [["V", "2a", 0, 0, 0], ["Al", "2b", 0, 0, 0.5], ["Al", "4d", 0, 0.5, 0.25]], "relaxed_in": "r²SCAN+rVV10", "starting_structure": "a calculated one from the Materials Project", "before_relaxation": {"space_group": "I4/mmm", "cell": {"a": 3.741, "c": 8.238}, "sites": [["V", "2a", 0, 0, 0], ["Al", "2b", 0, 0, 0.5], ["Al", "4d", 0, 0.5, 0.25]]}}, "notes_on_the_results": {"notes": ["Relaxed VAl₃: space group I4/mmm, 4 atoms in the primitive cell, 14.38 Å³ per atom, 3.81 g/cm³", "Neighbours: V has 12 Al (4 at 2.64 and 8 at 2.78 Å) [cuboctahedron]. Al1 has 4 V at 2.64 Å and 8 Al at 2.78 Å [cuboctahedron]. Al2 has 8 Al (4 at 2.64 and 4 at 2.78 Å) and 4 V at 2.78 Å [cuboctahedron]. The shortest V–V distance is 3.74 Å.", "Formation energy: −0.332 eV per atom, from bcc V (space group Im-3m) and fcc Al (space group Fm-3m).", "Cohesive energy: 4.37 eV per atom, from free atoms. The elements' own are V 4.93, Al 3.74. The calculated values leave out spin–orbit coupling, which lowers the cohesive energy of this crystal by 0.01 eV per atom, to 4.36. That estimate has only the changes in the elements' own cohesive energies.", "Magnetism: no moments. No lower state came from starting with parallel or opposed spins.", "Band gap (r²SCAN+rVV10): none, as the valence and conduction bands overlap, by at least 0.14 eV. The density of states at the Fermi level, averaged over about 0.1 eV, is 0.17 per eV per atom."]}, "run_times": {"this_calculation": ["r²SCAN+rVV10 single point, 7 runs: from 3 s (4 atoms, 147 k-points, spin-polarised) to 6 s (8 atoms, 300 k-points, spin-polarised, light settings) on 4 vCPUs (AMD EPYC), summing to 30 s.", "r²SCAN+rVV10 single point (8 atoms, 300 k-points, spin-polarised, light settings): 7 s on 16 vCPUs (Intel Xeon).", "r²SCAN+rVV10 relaxation (4 atoms, 600 k-points, 5 steps): 4 s on 4 vCPUs (AMD EPYC).", "r²SCAN+rVV10 relaxation (4 atoms, 3,888 k-points, 4 steps): 8 s on 16 vCPUs (AMD EPYC).", "r²SCAN+rVV10 single point with band energies, 3 runs (4 atoms, 864 k-points): from 3 s (bands at 17 k-points) to 5 s (bands at 336 k-points) on 4 vCPUs (AMD EPYC), summing to 11 s.", "r²SCAN+rVV10 single point with band energies (4 atoms, 864 k-points, bands at 1,223 k-points): 5 s on 16 vCPUs (AMD EPYC).", "Together these used 8.3 vCPU-minutes."]}}